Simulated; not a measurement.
{"title": "A matched pair for the selective deposition of HfO₂: HfCl₄, with toluidine as the inhibitor, on W(110) and on Si₃N₄", "precursor": "HfCl₄ [hafnium tetrachloride]", "inhibitor": "toluidine [p-toluidine]", "series": ["Selective deposition: HfCl₄ [hafnium tetrachloride], after each inhibitor, on two surfaces. The first is bare W(110), and the second is amorphous Si₃N₄ with 4.3 NH₂ and 4.3 NH per nm²"], "method": "Plane-wave PAW DFT, on periodic slabs. Learned potentials quenched any glass and proposed the poses and paths, and r²SCAN+rVV10 refined the lowest, so it gives the structures, bond lengths and charges. The other functionals' energies are single points on those structures, with hybrids only where the slab has a gap. A lower pose or path may exist, and only a few sorts of first reaction were searched. On a layer those were up to three sorts at what is left of the surface, and one attack on the inhibitor.", "known_errors": "Such calculations failed our test of whether they predict a measured selectivity. A kinetic rule, which we fixed beforehand, turned their energies into a call of growth on one surface, on the other, or with no selectivity. It was right for 22 of 50 published cases (44%), where always saying “no selectivity” is right for 25. Of the 25 selective cases it got 6 and had 3 backwards, and it called 9 of the other 25 selective. Where all the functionals agreed it was right for 19 of 38. On 24 further cases it got 11, as does that same guess. This tests the slabs, the energies and that rule together, and says nothing of any one energy's accuracy. The simpler comparisons of rates that are given here weren't tested themselves, and neither they nor the methods' agreement should be read as a forecast of whether or where a film grows. Each surface is one small, ideal patch, which is taken to stay as it is. A rate is that of the most reactive site that was found, however scarce, so a face with few such sites can seem as reactive as one with many. Steps, grain boundaries, dirt, later reactions, the precursor's decomposition in the gas and the growth of nuclei are left out, so a ratio of first steps' rates isn't a film's selectivity. This method's transition states missed our check against measurements: r²SCAN+rVV10 put 18 of 19, mostly of small molecules on silicon and metals, lower against the gas than experiments do, and was off by 0.38 eV on average (76% of their mean size, or 3.7 decades in a rate at 250 °C), and rev-vdW-DF2 by 0.30 eV (59%). A second check judged r²SCAN+rVV10's mean errors by pass marks that we fixed beforehand. Its measurements are mostly of small molecules, and its desorptions mostly of weakly bound ones, near 200 K. The 55 free-energy barriers to desorption from metals were 22% off, mostly too high, which passes, but is no better than guessing one value for all (rev-vdW-DF2 was 30% off, mostly too low, and misses). Without Au and Ag r²SCAN+rVV10's error is 32%, which would miss. The 31 on bare oxides and graphite were 18% off, which passes (rev-vdW-DF2 was 29% off, and misses). The 20 prefactors of desorption were 1.5 decades off, mostly too high, which only just passes, but is no better than guessing one value for all. The 16 free-energy barriers to a first reaction on metals were 26% off, mostly too low, which misses (rev-vdW-DF2 was 26% off, mostly too low, and misses). The 14 free-energy barriers to a layer's decomposition on metals were 51% off, mostly too high, which misses, and is no better than guessing one value for all (rev-vdW-DF2 was 50% off, and misses). The worst was four times too high, in a perfect layer that left its fragments no free site, and 3 more layers gave no value. The 10 chances that a precursor reacts at a collision were 4.2 decades off, too high in 8, which misses, and is no better than guessing one value for all (rev-vdW-DF2 was 4.0 decades off, too high in 8, and misses). About half of those references are our estimates from the dose that saturates a face, whereas the calculation is for its best site. The 12 chances that H₂ or CH₄ reacts at a collision with a metal were 1.6 decades off, too high in 12, which passes (rev-vdW-DF2 was 1.0 decades off, too high in 10, and passes). The 43 full layers' densities were 27% off, which misses. On metals the outcome was right for 42 of 43 molecules that react on heating, and 18 of 27 that leave whole, which misses. Another 5 of its slowest cases hadn't ended. No rate was checked for a precursor of Mo, Ru or Hf, on a native oxide, or for any precursor on a layer. The Si₃N₄ slab isn't in its lowest form. The values here count from the slab as it was prepared, unless they say otherwise.", "definitions": "Energies are electronic ones, in eV, with no zero-point term. A binding energy, a top and a reaction energy count from the surface and the molecule apart, and are negative where they lie lower. A reaction's top is its highest saddle, or what stands in for one, and its products may lie higher still. Its barrier is that top above the whole molecule's bound state, as it's given. No barrier was searched between that state and the gas or a path's start, so the desorption barrier is taken as the binding's size. A reaction's values are those of the site where its path was followed, and its product may lie lower at another. A table of the fastest reaction's rates takes each method's own fastest at each temperature. But on a layer each reaction's way in from the gas was followed too, and gives the top where it's the harder step. A star marks what is bound to the surface, and ·H a molecule or ligand that has taken up a hydrogen.", "rates": {"about": "Rates are by transition-state theory, from each named method's energies on r²SCAN+rVV10's structures, with a value for each temperature. The spread is the range of the methods' logarithms. rev-vdW-DF2 and optB88-vdW are close kin, so their agreement shows little. Gases are ideal, with their translation, rigid rotation, symmetry number and spin. Calculated vibrations are r²SCAN+rVV10's harmonic ones, of the whole molecule and of the surface's light atoms that it engages. A small imaginary one counts as real, and any under 50 cm⁻¹ is raised to that. Vibrations from the clean face are r²SCAN+rVV10's harmonic ones for the same sort of state without the inhibitor, so they leave out any entropy that crowding takes. Estimated vibrations come from a rule of ours, which turns a gas's rigid motions into soft vibrations and is fitted to calculated ones, so their prefactors are only typical ones. On 919 calculated states, most of them outside that fit, it misses the free energy's thermal part by 12% on average (about 13-fold in a rate at 280 °C), and by far more with bulky ligands, so it's shifted to match a like calculated state where there is one. Every site is taken to cover 0.2 nm², to match the calculated one, to ignore its neighbours and to trap each molecule that strikes it while it's empty. Desorption follows from that by detailed balance. “At once” marks a constant over kT/h, about 10¹³ s⁻¹, where this theory fails and no spread is given. A reaction's rate is how fast an unreacted site is converted for good, if that were its only reaction. A product can fall back until its by-product leaves, or until a further step uses it up, which is assumed to take a second. Only the time that a site spends unreacted is counted, so a rate can exceed that step's. An H atom that splits off an arriving molecule on a metal is assumed not to return. The rate includes the wait for a molecule, so it can't exceed the collisions, and methods that all reach that limit may still differ on the barrier. Tunnelling, other conformers and a weakly bound molecule's free gliding are left out, so the spread isn't the whole error. These are single steps on an ideal face, and not rates of growth.", "celsius": [150, 250, 350], "pressures_Pa": {"precursor": 10, "inhibitor": 100}}, "surfaces": {"W(110)": {"is": "bare W(110)", "work_function_eV": {"r²SCAN+rVV10": 4.99}}, "Si₃N₄": {"is": "amorphous Si₃N₄ with 4.3 NH₂ and 4.3 NH per nm²", "note": "This is one patch of 1.2 nm² of one glass, whose sites differ from each other and from other patches'. Its top has tetrahedra that share an edge, which may be unusually reactive.", "slab's_band_edges_from_the_vacuum_eV": {"r²SCAN+rVV10": {"highest_filled": -4.53, "lowest_empty": -0.76}, "HSE06-D3(BJ)": {"highest_filled": -5.15, "lowest_empty": -0.75}}}}, "precursor_on_the_clean_surfaces": {"W(110)": {"cell": "1.13 nm², 64 atoms before the gas, 3×3 k-points and 510 eV", "whole_molecule": {"held_by": "4 bonds between its Hf and the face's W and 3 bonds between its Cl and the face's W", "shortest_distances_Å": {"its Hf to the face's W": 2.76, "its Cl to the face's W": 2.51}, "its_most_stretched_bond": "Hf–Cl, by 10%", "bader_charge_of_the_bound_molecule_e": -0.65, "binding_energy_eV": {"r²SCAN+rVV10": -3.09, "rev-vdW-DF2": -2.74, "optB88-vdW": -2.7, "spread": "0.39 eV (13%)"}, "vibrations": "calculated", "desorption": {"log10_prefactor_per_second_at_250_C": 17.4, "log10_rate_constant_per_second": {"r²SCAN+rVV10": [-18.1, -11.3, -6.7], "rev-vdW-DF2": [-14.0, -8.0, -3.9], "optB88-vdW": [-13.5, -7.6, -3.6], "spread": [4.6, 3.7, 3.1]}}}, "fastest_reaction_by_r²SCAN+rVV10_at_250_C": {"equation": "HfCl₄ → HfCl₃* + Cl*", "doubts": ["Some of these results are doubtful; see the notes after them."], "sort": "scission of its Hf–Cl bond", "lengths_at_its_top_Å": {"Hf–Cl, parting": 3.27}, "bader_charge_of_the_gas's_atoms_at_its_end_e": -1.16, "barrier_eV": {"r²SCAN+rVV10": 0.07, "rev-vdW-DF2": 0.12, "optB88-vdW": 0.26, "spread": "0.19 eV"}, "top_eV": {"r²SCAN+rVV10": -3.02, "rev-vdW-DF2": -2.62, "optB88-vdW": -2.44, "spread": "0.58 eV (19%)"}, "reaction_energy_eV": {"rev-vdW-DF2": -2.66, "optB88-vdW": -2.48}, "vibrations": "calculated", "log10_prefactor_per_second_at_250_C": 12.2, "notes_on_the_results": {"doubts": ["By r²SCAN+rVV10 at 250 °C its product mostly falls back, so its rate rests on the assumed further step, and would be higher if that is quicker, as when its parts move apart on the metal or one of them desorbs."]}}, "log10_rate_of_the_fastest_reaction_per_site_per_second": {"r²SCAN+rVV10": [-0.8, -0.7, -0.6], "rev-vdW-DF2": [-1.3, -1.1, -1.0], "optB88-vdW": [-3.1, -2.6, -2.2], "spread": [2.3, 1.9, 1.6]}}, "Si₃N₄": {"cell": "1.16 nm², 105 atoms before the gas, 1×1 k-points and 510 eV", "whole_molecule": {"held_by": "2 bonds between its Hf and the face's N and 1 hydrogen bond between its Cl and the face's H", "shortest_distances_Å": {"its Hf to the face's N": 2.32, "its Cl to the face's H": 2.37}, "its_most_stretched_bond": "Hf–Cl, by 7%", "bader_charge_of_the_bound_molecule_e": -0.2, "binding_energy_eV": {"r²SCAN+rVV10": -2.08, "rev-vdW-DF2": -1.84, "optB88-vdW": -2.03, "HSE06-D3(BJ)": -2.35, "ωB97M-V": -2.29, "spread": "0.51 eV (25%)"}, "vibrations": "calculated", "desorption": {"log10_prefactor_per_second_at_250_C": 17.7, "log10_rate_constant_per_second": {"r²SCAN+rVV10": [-5.6, -1.1, 1.9], "rev-vdW-DF2": [-2.8, 1.1, 3.8], "optB88-vdW": [-5.0, -0.7, 2.3], "HSE06-D3(BJ)": [-8.9, -3.8, -0.3], "ωB97M-V": [-8.2, -3.2, 0.1], "spread": [6.1, 4.9, 4.1]}}}, "fastest_reaction_by_r²SCAN+rVV10_at_250_C": {"equation": "N–H* + HfCl₄ → N–HfCl₃* + HCl", "sort": "exchange of its Cl with the face's N–H", "lengths_at_its_top_Å": {"N–H, parting": 1.52, "Hf–Cl, parting": 4.18, "Hf–N, forming": 2.13}, "barrier_eV": {"r²SCAN+rVV10": 0.79, "rev-vdW-DF2": 0.77, "optB88-vdW": 0.8, "HSE06-D3(BJ)": 0.85, "ωB97M-V": 0.97, "spread": "0.20 eV (25%)"}, "top_eV": {"r²SCAN+rVV10": -1.29, "rev-vdW-DF2": -1.07, "optB88-vdW": -1.22, "HSE06-D3(BJ)": -1.5, "ωB97M-V": -1.33, "spread": "0.43 eV (33%)"}, "reaction_energy_with_the_by_product_in_the_gas_eV": {"r²SCAN+rVV10": -0.81, "rev-vdW-DF2": -0.64, "optB88-vdW": -0.76, "HSE06-D3(BJ)": -1.02, "ωB97M-V": -0.99, "spread": "0.38 eV (47%)"}, "desorption_barrier_of_the_by_product_eV": {"r²SCAN+rVV10": 0.48, "rev-vdW-DF2": 0.44, "optB88-vdW": 0.48, "HSE06-D3(BJ)": 0.49, "ωB97M-V": 0.37, "spread": "0.12 eV (25%)"}, "vibrations": "calculated", "log10_prefactor_per_second_at_250_C": 12.0}, "log10_rate_of_the_fastest_reaction_per_site_per_second": {"r²SCAN+rVV10": [2.4, 4.0, 4.1], "rev-vdW-DF2": [3.1, 4.1, 4.1], "optB88-vdW": [2.3, 4.0, 4.1], "HSE06-D3(BJ)": [1.6, 3.9, 4.1], "ωB97M-V": [1.7, 3.7, 4.0], "spread": [1.5, 0.4, 0.1]}}}, "inhibitor_on_the_clean_surfaces": {"W(110)": {"cell": "1.13 nm², 64 atoms before the gas, 3×3 k-points and 510 eV", "whole_molecule": {"held_by": "10 bonds between its C and the face's W and 1 bond between its N and the face's W", "shortest_distances_Å": {"its C to the face's W": 2.18, "its N to the face's W": 2.28}, "its_most_stretched_bond": "C–C, by 6%", "bader_charge_of_the_bound_molecule_e": -1.2, "binding_energy_eV": {"r²SCAN+rVV10": -3.79, "rev-vdW-DF2": -3.29, "optB88-vdW": -3.0, "spread": "0.79 eV (21%)"}, "vibrations": "calculated", "desorption": {"log10_prefactor_per_second_at_250_C": 20.4, "log10_rate_constant_per_second": {"r²SCAN+rVV10": [-25.0, -16.3, -10.4], "rev-vdW-DF2": [-19.1, -11.5, -6.4], "optB88-vdW": [-15.6, -8.7, -4.1], "spread": [9.4, 7.6, 6.3]}}}, "fastest_reaction_by_r²SCAN+rVV10_at_250_C": {"equation": "toluidine → C₇H₈N* + H*, by C–H scission", "sort": "scission of one of its C–H bonds", "lengths_at_its_top_Å": {"C–H, parting": 1.33}, "bader_charge_of_the_gas's_atoms_at_its_end_e": -1.92, "barrier_eV": {"r²SCAN+rVV10": 0.58, "rev-vdW-DF2": 0.63, "optB88-vdW": 0.71, "spread": "0.13 eV (22%)"}, "top_eV": {"r²SCAN+rVV10": -3.21, "rev-vdW-DF2": -2.66, "optB88-vdW": -2.29, "spread": "0.92 eV (29%)"}, "vibrations": "calculated", "log10_prefactor_per_second_at_250_C": 12.7}, "log10_rate_of_the_fastest_reaction_per_site_per_second": {"r²SCAN+rVV10": [5.4, 5.3, 5.3], "rev-vdW-DF2": [5.4, 5.3, 5.3], "optB88-vdW": [5.2, 5.3, 5.3], "spread": [0.2, 0.0, 0.0]}, "other_reactions": [{"equation": "toluidine → C₇H₈N* + H*, by N–H scission", "doubts": ["Some of these results are doubtful; see the notes after them."], "r²SCAN+rVV10": {"top_eV": -2.91}, "notes_on_the_results": {"doubts": ["Its reaction energy is that of a lower form of the product, to which no way was calculated."]}}]}, "Si₃N₄": {"cell": "1.16 nm², 105 atoms before the gas, 1×1 k-points and 510 eV", "whole_molecule": {"held_by": "2 hydrogen bonds between its H and the face's N and 1 hydrogen bond between its N and the face's H", "shortest_distances_Å": {"its H to the face's N": 2.07, "its N to the face's H": 2.17}, "bader_charge_of_the_bound_molecule_e": -0.02, "binding_energy_eV": {"r²SCAN+rVV10": -0.91, "rev-vdW-DF2": -0.83, "optB88-vdW": -0.99, "HSE06-D3(BJ)": -1.0, "ωB97M-V": -0.95, "spread": "0.17 eV (19%)"}, "vibrations": "calculated", "desorption": {"log10_prefactor_per_second_at_250_C": 18.0, "log10_rate_constant_per_second": {"r²SCAN+rVV10": [8.5, 10.3, 11.5], "rev-vdW-DF2": [9.5, 11.1, 12.2], "optB88-vdW": [7.6, 9.6, 10.9], "HSE06-D3(BJ)": [7.4, 9.5, 10.8], "ωB97M-V": [8.0, 9.9, 11.2], "spread": [2.1, 1.6, 1.4]}}}, "fastest_reaction_by_r²SCAN+rVV10_at_250_C": {"equation": "toluidine → C₇H₈N* + H*, by N–H scission, opening one of the face's Si–N bonds", "sort": "scission of its N–H bond", "lengths_at_its_top_Å": {"N–H, parting": 1.03, "N–Si, parting": 2.64, "H–N, forming": 2.03, "N–Si, forming": 1.96}, "bader_charge_of_the_gas's_atoms_at_its_end_e": -0.42, "barrier_eV": {"r²SCAN+rVV10": 1.54, "rev-vdW-DF2": 1.48, "optB88-vdW": 1.55, "HSE06-D3(BJ)": 1.58, "ωB97M-V": 1.61, "spread": "0.13 eV (8%)"}, "top_eV": {"r²SCAN+rVV10": 0.62, "rev-vdW-DF2": 0.65, "optB88-vdW": 0.56, "HSE06-D3(BJ)": 0.57, "ωB97M-V": 0.66, "spread": "0.10 eV (16%)"}, "vibrations": "calculated", "log10_prefactor_per_second_at_250_C": 12.0}, "log10_rate_of_the_fastest_reaction_per_site_per_second": {"r²SCAN+rVV10": [-9.2, -7.6, -6.5], "rev-vdW-DF2": [-9.5, -7.9, -6.7], "optB88-vdW": [-8.4, -7.0, -6.0], "HSE06-D3(BJ)": [-8.6, -7.1, -6.1], "ωB97M-V": [-9.6, -7.9, -6.8], "spread": [1.2, 0.9, 0.8]}, "other_reactions": [{"equation": "NH₂* + toluidine → C₇H₈N* + NH₃", "doubts": ["Some of these results are doubtful; see the notes after them."], "r²SCAN+rVV10": {"top_eV": 0.92, "reaction_energy_with_the_by_product_in_the_gas_eV": -0.28}, "notes_on_the_results": {"doubts": ["On its path the molecule comes near its periodic image, so the values include that contact."]}}]}}, "inhibitor_layers": {"W(110)": {"form": "a layer of C₇H₈N from toluidine, held by C–W and N–W bonds (toluidine → C₇H₈N* + ½ H₂)", "molecules_in_the_cell": 3, "molecules_per_nm2": 2.0, "height_Å": 3.0, "bonds_to_the_face": {"C–W": {"for_each_molecule": 11.3, "mean_Å": 2.44}, "N–W": {"for_each_molecule": 1.0, "mean_Å": 2.24}}, "share_of_the_face_hidden_from_above": 0.89, "widest_opening_from_above_Å": 1.7, "widest_opening_with_one_missing_Å": 5.7, "energy_of_adding_the_first_eV": {"r²SCAN+rVV10": -3.6, "rev-vdW-DF2": -3.09, "optB88-vdW": -2.75, "spread": "0.85 eV (24%)"}}, "Si₃N₄": {"no_layer": "No layer was built, since by r²SCAN+rVV10 the whole molecule leaves within a second even at 100 °C, and no reaction that was found would leave a lasting product within an hour at 1 kPa and up to 400 °C."}}, "precursor_on_a_full_layer": {"W(110)": {"cell": "1.48 nm², with 132 atoms in the slab and its layer, 2×2 k-points and a cutoff of 510 eV", "whole_molecule": {"held_by": "bonding of its Hf to an inhibitor's C and hydrogen bonding of its Cl to an inhibitor's H", "shortest_distances_Å": {"its Cl to an inhibitor's H": 2.29, "its Hf to an inhibitor's C": 2.28}, "height_of_its_Hf_above_the_undisturbed_layer's_highest_heavy_atom_Å": 2.0, "bader_charge_of_the_bound_molecule_e": -0.32, "binding_energy_eV": {"r²SCAN+rVV10": -1.4, "rev-vdW-DF2": -1.16, "optB88-vdW": -1.32, "spread": "0.24 eV (17%)"}, "vibrations": "estimated", "desorption": {"log10_prefactor_per_second_at_250_C": 18.3, "log10_rate_constant_per_second": {"r²SCAN+rVV10": [2.4, 5.4, 7.5], "rev-vdW-DF2": [5.2, 7.7, 9.4], "optB88-vdW": [3.4, 6.2, 8.2], "spread": [2.8, 2.3, 1.9]}}}, "fastest_reaction_by_r²SCAN+rVV10_at_250_C": {"equation": "[C₇H₇N]H* + HfCl₄ → [C₇H₇N]HfCl₃* + HCl, where the inhibitor's group is in square brackets", "sort": "an attack at the inhibitor's own N–H", "lengths_at_its_top_Å": {"N–H, parting": 1.64, "H–Cl, forming": 1.39, "Hf–N, forming": 2.03}, "barrier_eV": {"r²SCAN+rVV10": 1.87, "rev-vdW-DF2": 1.71, "optB88-vdW": 1.74, "spread": "0.16 eV (9%)"}, "top_eV": {"r²SCAN+rVV10": 0.47, "rev-vdW-DF2": 0.55, "optB88-vdW": 0.43, "spread": "0.12 eV (26%)"}, "reaction_energy_with_the_by_product_in_the_gas_eV": {"r²SCAN+rVV10": 0.7, "rev-vdW-DF2": 0.73, "optB88-vdW": 0.65, "spread": "0.08 eV (11%)"}, "desorption_barrier_of_the_by_product_eV": {"r²SCAN+rVV10": 0.32, "rev-vdW-DF2": 0.31, "optB88-vdW": 0.35, "spread": "0.04 eV (12%)"}, "vibrations": "estimated", "log10_prefactor_per_second_at_250_C": 13.1}, "log10_rate_of_the_fastest_reaction_per_site_per_second": {"r²SCAN+rVV10": [-7.0, -6.2, -5.4], "rev-vdW-DF2": [-7.9, -6.9, -6.0], "optB88-vdW": [-7.6, -5.7, -5.0], "spread": [0.9, 1.2, 1.0]}, "other_reactions": [{"equation": "HfCl₄ → HfCl₃* + Cl*", "doubts": ["Some of these results are doubtful; see the notes after them."], "r²SCAN+rVV10": {"top_eV": -0.24, "reaction_energy_eV": -0.81}, "notes_on_the_results": {"doubts": ["At 250 °C its product mostly falls back.", "Its saddle wasn't followed down to the reactants and the products."]}}]}}, "precursor_on_a_layer_with_one_molecule_missing": {"W(110)": {"cell": "1.48 nm², with 116 atoms in the slab and its layer, 2×2 k-points and a cutoff of 510 eV", "not_searched": ["No further reaction was searched, since in the learned potential the precursor reacts freely with the face itself.", "The products of scission of its Hf–Cl bond didn't keep their bonds as DFT relaxed them."], "whole_molecule": {"held_by": "bonding of its Hf to the face's W, bonding of its Cl to the face's W and hydrogen bonding of its Cl to an inhibitor's H", "shortest_distances_Å": {"its Hf to the face's W": 2.82}, "height_of_its_Hf_above_the_undisturbed_layer's_highest_heavy_atom_Å": 0.0, "bader_charge_of_the_bound_molecule_e": -1.05, "binding_energy_eV": {"r²SCAN+rVV10": -3.63, "rev-vdW-DF2": -3.23, "optB88-vdW": -3.23, "spread": "0.40 eV (11%)"}, "vibrations": "estimated", "desorption": {"log10_prefactor_per_second_at_250_C": 18.3, "log10_rate_constant_per_second": {"r²SCAN+rVV10": [-24.3, -16.1, -10.6], "rev-vdW-DF2": [-19.5, -12.2, -7.3], "optB88-vdW": [-19.5, -12.3, -7.4], "spread": [4.8, 3.9, 3.3]}}}, "fastest_reaction_by_r²SCAN+rVV10_at_250_C": {"equation": "HfCl₄ → its products* (Hf–Cl parted)", "doubts": ["Some of these results are doubtful; see the notes after them."], "sort": "the reaction of a pose as DFT relaxed it", "reaction_energy_eV": {"r²SCAN+rVV10": -3.22, "rev-vdW-DF2": -2.87, "optB88-vdW": -2.87, "spread": "0.35 eV (11%)"}, "vibrations": "estimated", "notes_on_the_results": {"doubts": ["No barrier was found on the path to its product. By r²SCAN+rVV10 at 250 °C its product mostly falls back, so its rate rests on the assumed further step, and would be higher if that is quicker.", "That nothing hinders its way from the gas is the learned potential's finding alone."]}}, "log10_rate_of_the_fastest_reaction_per_site_per_second": {"r²SCAN+rVV10": [-4.9, -4.0, -3.3], "rev-vdW-DF2": [-4.4, -3.5, -3.0], "optB88-vdW": [-4.4, -3.5, -3.0], "spread": [0.5, 0.5, 0.3]}}}, "comparison": {"about": "These are calculated steps on ideal slabs, and no forecast of whether or where a film grows, even where the methods agree. A rule that we built on such steps called 22 of 50 published cases of selective deposition rightly (44%), where always saying “no selectivity” gets 25. What follows comes from the same states as the rates above. The precursor's uptake is how often an empty site gains it for at least a second. Where the bound molecule stays that long, every collision is assumed to count, less any that a calculated saddle before that state turns back. Otherwise it's the collisions times the chance of its likeliest reaction that leaves its central atom there. It has a range where a product can fall back or carry that atom off, or where the whole molecule, if it ignored its neighbours, would fill most sites but leaves within a second, as the further step that uses that state up takes a second or no time. Where r²SCAN+rVV10 has a by-product leave within that second, its calculated exit is the further step, and gives no range. By our own criterion the inhibitor stays where a lone molecule takes the layer's form within 100 s at 100 Pa, and then can't return to the gas within a second. A form that loses an H to a metal, or an acidic one to a bare metallic nitride's N or a metal's adsorbed O (whose hop to the metal is assumed), stays instead unless it's over 0.2 eV uphill in free energy, with that H adsorbed or gone as H₂ at 0.1 Pa, and always where we lack the H's energy. The layer is then taken to be complete, unless heat removes one of its molecules, or takes one over the top of a scission on a metal (other than a β hydrogen's), within a second, which may only thin it, and the precursor then has no rate. Nor has it where a form that wouldn't last crosses such a top, or loses one of two fragments other than H, sooner than it returns to the gas. Otherwise, where no form stays the surface is taken to be clean, though a few molecules may still break there, and where only another form does, whose layer wasn't calculated, the precursor has no rate. A layer is full by our own cut-off on what a further molecule gains, and a missing molecule's site is as it was before the inhibitor came. Further bonds, cross-links and reactions of a molecule's leftover ligands are left out, and only a few sorts of loss were searched. A form that has given off a by-product is assumed not to return, though on a hydroxylated oxide it might, by taking a neighbouring OH's proton.", "the_inhibitor's_fate": {"W(110)": {"note": "These leave out its decomposition, which has no calculated rate.", "r²SCAN+rVV10": ["stays unless it decomposes", "stays unless it decomposes", "stays unless it decomposes"], "rev-vdW-DF2": ["stays unless it decomposes", "stays unless it decomposes", "stays unless it decomposes"], "optB88-vdW": ["stays unless it decomposes", "stays unless it decomposes", "stays unless it decomposes"]}, "Si₃N₄": {"r²SCAN+rVV10": ["reacts too slowly to stay", "reacts too slowly to stay", "reacts too slowly to stay"], "rev-vdW-DF2": ["reacts too slowly to stay", "reacts too slowly to stay", "reacts too slowly to stay"], "optB88-vdW": ["reacts too slowly to stay", "reacts too slowly to stay", "reacts too slowly to stay"], "HSE06-D3(BJ)": ["reacts too slowly to stay", "reacts too slowly to stay", "reacts too slowly to stay"], "ωB97M-V": ["reacts too slowly to stay", "reacts too slowly to stay", "reacts too slowly to stay"]}}, "log10_of_the_precursor's_uptake_on_W(110)_over_that_on_Si₃N₄": {"without the inhibitor": {"r²SCAN+rVV10": [0.0, 0.0, 0.0], "rev-vdW-DF2": [0.0, 0.0, 0.0], "optB88-vdW": [0.0, 0.0, 0.0], "spread": [0.0, 0.0, 0.0]}}, "at_250_C": {"the inhibitor": "By r²SCAN+rVV10, on W(110) the inhibitor stays unless it decomposes, and on Si₃N₄ it reacts too slowly to stay. On W(110) no rate is given for the layer's loss by heat or H₂O.", "without the inhibitor": "By r²SCAN+rVV10, on W(110) the precursor binds by 3.1 eV and stays, and is assumed to be taken up at every collision, which is an upper limit, as any barrier on its way in is left out. On Si₃N₄ the precursor binds by 2.1 eV and stays, and is assumed to be taken up at every collision, which is an upper limit, as any barrier on its way in is left out. Its calculated uptake is within tenfold on the two by all 3 methods. It's over 1 s⁻¹ on both by all 3 methods."}}}